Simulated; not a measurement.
{"material": "amorphous SiO₂/largely crystalline HfO₂ with an oxide layer of 75% Sn and 25% Sr", "family": "dipole layers between amorphous silica and largely crystalline hafnia", "design": {"dopant": "Sr", "codopant": "Sn", "share": 75}, "added_cations_1e14_per_cm2": {"Sn": 5.44, "Sr": 1.81}, "method": "Learned potentials made this structure. NEP89 quenched the two films, and PET-MAD relaxed them, and then, with every mass set to 25 u, melted the middle of the stack at 5000 K, held it at 3200 K for 4.5 ps, cooled it to 1400 K in 9 ps and then to 100 K, and relaxed it. r²SCAN at 500 eV (PAW, Γ point, dipole correction) then relaxed it for up to 12 steps, towards 0.12 eV/Å. Atoms tagged 0 stayed where the potentials put them, and those tagged 2 moved as one body. The undoped stacks' and crystalline oxides' values were calculated beforehand in the DFT code, with the same PAW files. A threshold shift is the vacuum step of a blank, which is the same stack with a layer of HfO₂, less this stack's.", "check_against_measurements": "This method missed its check: for six elements, differences between mean shifts were 0.32 V off, where 0.25 was allowed and predicting no change gives 0.44. That supports a large change's direction, and not its size. The other quantities are unchecked. No measured shift was compared for Sn. Measured with Sr alone, in other stacks: the most negative of five caps of unknown dose (Kirsch et al., Applied Physics Letters, 2008), whose shifts were 0.25 to 0.6 V in size (Sivasubramani et al., VLSI Symposium 2007).", "limits": "There is no silicon channel, gate metal or fixed charge, and the layer was put at the interface by hand. The potentials have no explicit long-range electrostatics. PET-MAD's energies favour large dipoles more than r²SCAN's do, so it probably exaggerates differences between layers. The slab's free faces can set its gap. The melt's height is fixed by an assumed volume for each oxide, which the added thickness mostly repeats.", "note": "This is one small glass. Its step scatters from glass to glass by 0.6 to 1.2 V, depending on the layer, so only the mean of many is a prediction. A state's shares are as the DFT code divides it among the atoms, and another division would give other shares.", "zero_of_the_shifts": "The blank only adds HfO₂ to HfO₂, which should shift nothing, yet its vacuum step lies 0.26 ± 0.05 V from that of the stack with no layer, for an unknown cause. So the zero of these shifts is unsure by about that much, and those from the blank were mostly more negative than the measured ones.", "threshold_shift_of_all_cells_V": {"mean": -0.288, "standard_error": 0.073, "cells": 123, "mean_from_the_stack_with_no_layer": -0.022}, "r2SCAN": {"vacuum_step_hafnia_less_silica_eV": -1.144, "slab_gap_eV": 2.572, "highest_filled_state_shares": {"O": 0.95, "Si": 0.0, "Hf": 0.01, "Sn": 0.03, "Sr": 0.01}, "lowest_empty_state_shares": {"O": 0.59, "Si": 0.01, "Hf": 0.04, "Sn": 0.34, "Sr": 0.01}, "threshold_shift_V": 0.175, "largest_force_left_eV_per_angstrom": 0.107, "dopants": {"Sn": {"effective_coordination_number": 4.69, "oxygen_bond_angstrom": 2.01, "share_of_its_oxygens_on_Si": 0.18, "share_of_its_oxygens_on_Hf": 0.64}, "Sr": {"effective_coordination_number": 5.65, "oxygen_bond_angstrom": 2.593, "share_of_its_oxygens_on_Si": 0.46, "share_of_its_oxygens_on_Hf": 0.38}}, "Si_O_Si_bridges": 46, "oxygens_on_one_Si": 5, "O_O_bonds": 0}, "structure_from_the_learned_potentials": {"cell_angstrom": [10.5, 10.5, 30.0], "elements": "O O O Si O O Si O O Si Si Si O O Si Si O Si O Si O Si Si Si O O Si O Si O O O Si Si O O Si O O Si O O Si O O O O O O O O O O Si O Si Si O O Si O O O O O O O O Si O O O O Hf Hf O O O O O O O O Hf Hf O O Hf O O O Hf O O O O Hf Hf O O O O Hf O Hf O O O Hf O Hf Hf O O O O O Hf Hf Hf O O O Hf Hf O O Hf O Hf O O O Hf O Hf O O O O Hf O Hf O O O Sn O Sn O O O Sr O O O Sn O O O Sr O O Sn Sn Sn", "tags": "0110111100111100010000100000110111010111101111010000110011100111100010102121122122212112121111111122221112222122121112211221221112222211211222111111111111111111111111", "positions_angstrom": [[9.99, 1.163, 5.679], [7.035, 1.204, 11.354], [4.162, 7.818, 13.414], [6.334, 0.602, 7.469], [10.306, 8.276, 9.602], [8.306, 5.791, 13.937], [9.688, 6.099, 14.659], [0.585, 9.486, 11.672], [8.33, 4.993, 8.172], [7.31, 4.896, 9.436], [0.155, 1.657, 9.512], [3.694, 7.607, 9.641], [8.354, 9.44, 10.957], [0.726, 2.888, 10.392], [10.016, 8.405, 8.06], [2.273, 7.023, 7.289], [2.165, 5.665, 6.391], [7.636, 5.389, 12.399], [5.89, 4.426, 8.755], [10.462, 2.546, 6.468], [2.137, 4.033, 8.46], [7.879, 7.685, 6.246], [3.865, 3.708, 12.105], [8.198, 4.75, 6.555], [9.816, 9.944, 7.559], [5.176, 10.099, 6.917], [4.969, 8.501, 7.139], [7.59, 0.715, 6.45], [6.715, 2.824, 11.425], [7.298, 5.902, 10.665], [8.616, 7.689, 7.683], [7.468, 2.244, 17.107], [10.403, 5.807, 11.957], [9.778, 8.674, 11.06], [2.608, 6.528, 8.814], [9.161, 4.843, 11.841], [9.007, 10.452, 6.234], [4.154, 5.122, 12.874], [3.07, 4.062, 10.776], [7.845, 0.341, 10.239], [1.597, 0.639, 14.13], [3.49, 7.952, 6.694], [4.8, 6.565, 12.47], [9.765, 7.328, 11.907], [9.237, 1.112, 9.996], [2.957, 2.782, 13.101], [8.546, 9.016, 5.482], [0.448, 5.865, 13.549], [6.987, 0.029, 8.834], [0.841, 7.789, 7.338], [8.214, 6.169, 5.712], [1.482, 3.083, 6.108], [4.312, 6.908, 10.949], [2.806, 1.172, 13.154], [6.249, 7.796, 6.401], [5.566, 3.624, 7.356], [1.678, 4.161, 10.025], [6.357, 6.496, 12.768], [1.214, 0.417, 9.5], [2.477, 4.132, 6.876], [10.492, 2.224, 8.051], [9.911, 7.696, 15.04], [2.591, 0.558, 11.672], [2.772, 8.87, 10.142], [7.525, 3.386, 10.14], [5.664, 2.043, 7.669], [4.088, 3.887, 6.728], [4.992, 8.235, 8.728], [1.815, 10.049, 10.709], [6.736, 4.058, 6.308], [0.958, 5.465, 10.77], [9.41, 3.754, 6.125], [3.702, 0.35, 22.504], [9.274, 0.337, 20.416], [2.289, 5.606, 22.989], [2.633, 3.653, 18.859], [10.391, 5.631, 20.214], [8.91, 2.108, 24.469], [8.912, 9.104, 24.47], [2.613, 7.622, 18.813], [1.174, 0.357, 22.704], [6.425, 3.858, 22.704], [0.852, 9.108, 24.516], [6.748, 2.143, 19.146], [10.206, 0.356, 24.096], [9.846, 5.366, 16.102], [10.385, 7.829, 18.345], [2.29, 9.106, 22.989], [10.388, 3.494, 18.385], [8.911, 5.608, 24.471], [2.567, 9.171, 20.881], [9.376, 3.942, 20.434], [5.586, 0.168, 17.93], [0.224, 0.311, 18.845], [7.856, 5.565, 20.887], [5.119, 9.189, 20.405], [3.915, 7.287, 20.317], [8.893, 3.762, 16.971], [8.953, 7.351, 22.512], [3.66, 9.104, 24.462], [8.954, 0.352, 22.513], [0.852, 2.107, 24.517], [3.968, 0.304, 20.509], [2.867, 0.255, 18.78], [3.876, 3.902, 20.37], [6.426, 0.359, 22.704], [3.7, 3.854, 22.506], [1.172, 3.856, 22.701], [4.953, 7.356, 24.091], [7.839, 2.091, 20.85], [7.542, 9.108, 22.997], [2.288, 2.108, 22.988], [10.373, 9.043, 20.639], [6.1, 2.107, 24.517], [3.547, 5.281, 16.524], [9.157, 0.059, 15.958], [1.965, 1.736, 16.94], [4.953, 0.356, 24.089], [10.206, 3.856, 24.095], [1.345, 2.124, 19.074], [5.148, 5.548, 20.545], [1.175, 7.356, 22.703], [6.427, 7.358, 22.706], [6.605, 5.613, 19.127], [4.953, 3.856, 24.09], [6.1, 5.606, 24.518], [2.699, 5.603, 20.845], [6.688, 8.903, 19.074], [7.967, 3.89, 18.982], [7.54, 2.108, 22.996], [3.658, 2.105, 24.459], [3.66, 5.608, 24.461], [0.853, 5.605, 24.516], [10.206, 7.356, 24.095], [2.556, 2.027, 20.84], [9.301, 7.286, 20.401], [3.702, 7.352, 22.504], [5.361, 3.803, 18.74], [7.605, 8.922, 17.152], [8.951, 3.855, 22.513], [7.541, 5.607, 22.998], [6.1, 9.109, 24.517], [7.206, 0.342, 16.511], [6.641, 10.149, 14.764], [0.956, 9.546, 16.424], [4.229, 0.565, 13.576], [4.945, 9.427, 14.305], [4.866, 2.17, 16.232], [9.589, 8.704, 16.732], [5.091, 2.838, 11.52], [7.827, 9.081, 20.808], [10.386, 2.143, 20.583], [1.53, 5.587, 17.866], [5.125, 1.933, 20.349], [5.415, 7.29, 18.791], [7.914, 7.2, 18.969], [0.487, 0.985, 15.814], [7.032, 3.856, 12.648], [6.863, 4.967, 16.949], [7.856, 0.358, 18.929], [1.665, 8.454, 14.3], [9.914, 2.621, 15.745], [3.71, 9.522, 15.858], [3.749, 0.691, 16.967], [1.347, 9.121, 19.152], [5.032, 4.126, 16.701]]}, "structure_after_r2SCAN": {"cell_angstrom": [10.5, 10.5, 30.0], "elements": "O O O Si O O Si O O Si Si Si O O Si Si O Si O Si O Si Si Si O O Si O Si O O O Si Si O O Si O O Si O O Si O O O O O O O O O O Si O Si Si O O Si O O O O O O O O Si O O O O Hf Hf O O O O O O O O Hf Hf O O Hf O O O Hf O O O O Hf Hf O O O O Hf O Hf O O O Hf O Hf Hf O O O O O Hf Hf Hf O O O Hf Hf O O Hf O Hf O O O Hf O Hf O O O O Hf O Hf O O O Sn O Sn O O O Sr O O O Sn O O O Sr O O Sn Sn Sn", "tags": "0110111100111100010000100000110111010111101111010000110011100111100010102121122122212112121111111122221112222122121112211221221112222211211222111111111111111111111111", "positions_angstrom": [[9.99, 1.163, 5.679], [7.141, 1.17, 11.335], [4.273, 7.68, 13.265], [6.334, 0.602, 7.469], [10.321, 8.254, 9.598], [8.499, 5.585, 13.913], [9.947, 5.738, 14.576], [0.655, 9.57, 11.608], [8.33, 4.993, 8.172], [7.31, 4.896, 9.436], [0.197, 1.585, 9.472], [3.732, 7.547, 9.628], [8.392, 9.37, 10.974], [0.717, 2.808, 10.388], [10.016, 8.405, 8.06], [2.273, 7.023, 7.289], [2.165, 5.665, 6.391], [7.715, 5.312, 12.401], [5.89, 4.426, 8.755], [10.462, 2.546, 6.468], [2.137, 4.033, 8.46], [7.879, 7.685, 6.246], [3.984, 3.572, 12.061], [8.198, 4.75, 6.555], [9.816, 9.944, 7.559], [5.176, 10.099, 6.917], [4.969, 8.501, 7.139], [7.59, 0.715, 6.45], [6.813, 2.778, 11.342], [7.233, 5.875, 10.677], [8.616, 7.689, 7.683], [8.181, 1.688, 16.976], [10.482, 5.754, 11.838], [9.864, 8.683, 11.064], [2.608, 6.528, 8.814], [9.18, 4.892, 11.667], [9.007, 10.452, 6.234], [4.297, 4.994, 12.787], [3.003, 3.906, 10.865], [7.892, 0.27, 10.22], [2.11, 0.245, 13.973], [3.49, 7.952, 6.694], [4.932, 6.428, 12.378], [10.033, 7.351, 11.958], [9.308, 0.978, 9.953], [3.335, 2.544, 13.148], [8.546, 9.016, 5.482], [0.612, 5.563, 13.356], [6.987, 0.029, 8.834], [0.841, 7.789, 7.338], [8.214, 6.169, 5.712], [1.482, 3.083, 6.108], [4.42, 6.769, 10.858], [3.231, 0.932, 13.006], [6.249, 7.796, 6.401], [5.566, 3.624, 7.356], [1.683, 4.068, 10.014], [6.473, 6.419, 12.838], [1.302, 0.379, 9.399], [2.477, 4.132, 6.876], [10.492, 2.224, 8.051], [10.276, 7.281, 14.996], [2.792, 0.576, 11.488], [2.806, 8.773, 10.204], [7.613, 3.369, 10.072], [5.664, 2.043, 7.669], [4.088, 3.887, 6.728], [4.992, 8.235, 8.728], [1.918, 10.056, 10.636], [6.736, 4.058, 6.308], [0.982, 5.43, 10.618], [9.41, 3.754, 6.125], [4.581, -0.267, 22.377], [10.075, -0.254, 20.294], [3.168, 4.989, 22.862], [3.407, 3.056, 18.747], [11.204, 5.045, 20.027], [9.789, 1.491, 24.342], [9.791, 8.487, 24.343], [3.379, 7.008, 18.702], [2.053, -0.26, 22.577], [7.304, 3.241, 22.577], [1.732, 8.49, 24.389], [7.531, 1.53, 19.039], [11.085, -0.261, 23.969], [10.269, 4.862, 15.893], [11.148, 7.33, 18.19], [3.17, 8.489, 22.862], [11.137, 2.909, 18.246], [9.79, 4.991, 24.344], [3.414, 8.562, 20.748], [10.18, 3.353, 20.286], [6.306, -0.254, 17.89], [0.992, -0.306, 18.709], [8.703, 4.983, 20.749], [5.938, 8.604, 20.289], [4.725, 6.678, 20.189], [9.587, 3.206, 16.856], [9.833, 6.734, 22.384], [4.539, 8.487, 24.335], [9.833, -0.265, 22.386], [1.731, 1.49, 24.39], [4.795, -0.276, 20.375], [3.609, -0.301, 18.681], [4.687, 3.286, 20.242], [7.305, -0.258, 22.576], [4.58, 3.237, 22.379], [2.052, 3.239, 22.574], [5.833, 6.739, 23.964], [8.68, 1.495, 20.726], [8.421, 8.49, 22.87], [3.168, 1.49, 22.861], [11.205, 8.436, 20.548], [6.979, 1.49, 24.39], [4.294, 4.628, 16.344], [9.75, -0.377, 15.861], [2.644, 1.207, 16.841], [5.832, -0.262, 23.962], [11.085, 3.239, 23.968], [2.121, 1.541, 18.963], [5.976, 4.924, 20.406], [2.054, 6.739, 22.576], [7.306, 6.741, 22.578], [7.404, 5.027, 18.988], [5.833, 3.239, 23.963], [6.98, 4.989, 24.391], [3.533, 4.997, 20.719], [7.485, 8.318, 18.973], [8.728, 3.293, 18.876], [8.42, 1.491, 22.868], [4.538, 1.488, 24.332], [4.54, 4.991, 24.334], [1.733, 4.988, 24.388], [11.085, 6.739, 23.968], [3.383, 1.418, 20.713], [10.109, 6.69, 20.263], [4.582, 6.735, 22.377], [6.12, 3.17, 18.599], [8.23, 8.435, 17.014], [9.83, 3.238, 22.386], [8.42, 4.99, 22.87], [6.979, 8.492, 24.39], [7.78, -0.169, 16.306], [7.107, 9.674, 14.571], [1.55, 9.047, 16.115], [4.675, 0.25, 13.21], [5.336, 9.154, 14.084], [5.626, 1.6, 16.03], [10.239, 8.291, 16.687], [5.2, 2.832, 11.314], [8.669, 8.462, 20.682], [11.201, 1.551, 20.459], [2.324, 4.979, 17.694], [5.953, 1.356, 20.295], [6.201, 6.701, 18.681], [8.71, 6.626, 18.814], [1.129, 0.503, 15.712], [7.133, 3.762, 12.605], [7.606, 4.407, 16.852], [8.634, -0.242, 18.849], [1.762, 8.146, 13.788], [10.628, 2.159, 15.577], [4.342, 9.171, 15.765], [4.457, 0.247, 16.902], [2.141, 8.517, 19.075], [5.806, 3.539, 16.584]]}, "run_times": ["melt and quench of 2 cells with the learned potential PET-MAD, 64 runs (166 atoms): 2,169 to 5,450 s each on 4 vCPUs (AMD EPYC, Intel Xeon).", "r²SCAN relaxation, 127 runs (166 atoms): 110 to 1,096 s each on 16 vCPUs (AMD EPYC, Intel Xeon).", "HSE06 single point, 4 runs (166 atoms): 696 to 1,161 s each on 16 vCPUs (Intel Xeon)."]}